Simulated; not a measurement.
{"material": "ZnSe₀.₁₈₇₅Te₀.₈₁₂₅/In₀.₁₈₇₅Ga₀.₈₁₂₅Sb on GaSb(110)", "family": "junctions between semiconductors of different families", "design": {"substrate": "GaSb", "face": "110", "first": "ZnSe0.1875Te0.8125", "second": "In0.1875Ga0.8125Sb"}, "junction": "ZnSe₀.₁₈₇₅Te₀.₈₁₂₅/In₀.₁₈₇₅Ga₀.₈₁₂₅Sb on GaSb(110)", "substrate": "GaSb", "face": "110", "method": "VASP. Each layer is strained to the substrate's lattice and relaxed in r²SCAN+rVV10. Its band edges are HSE06's, plus the shift that spin–orbit coupling gives the valence edge in r²SCAN. A superlattice of the two, relaxed in r²SCAN, lines them up. An alloy's conduction edge is the centre of its lowest unfolded valley. Its valence edge comes from the centre of its cell's three top levels, split again by the standard three-band formula, with its parents' calculated splitting under this strain and the cell's own strength of spin–orbit coupling.", "check_against_measurements": {"summary": "Against 14 measured junctions between families, the barrier for holes missed by 0.38 eV on average and by up to 0.75. Ten have germanium or its tin alloy as one side, six of them from one laboratory, and all ten steps came out too large in size. Only two join a III–V to a II–VI, and both came out about 0.2 eV too small. The other two, with silicon and copper chloride, came out 0.6 eV too small, and silicon-rich layers were left out of these rules after that was seen. Ten were measured on (001), where the offset depends on the interface's make-up, and all were calculated on (110). Barriers for electrons missed by 0.34 on average, their changes were no better than predicting none, and the gaps weren't scored.", "properties": {"barrier for holes": {"bar": "missed, with values 0.38 eV off on average against a bar of 0.34, though its error in a change is 0.17 where predicting no change has 0.49", "least_change_taken_as_resolved": "0.65 eV"}}, "failed": {"barrier for electrons": "an error in a change of 0.34 eV, against a bar of 0.17 and 0.33 for predicting no change"}}, "limits": "The atoms are at rest and the interfaces abrupt. Each layer is taken as coherent and uniform, whether or not it could be grown so. This method's gaps are mostly too small, by up to about 0.3 eV in cubic III–V compounds, 0.5 in cubic II–VI ones and 0.9 in ZnO, so it can close a narrow gap that is really open. Real interfaces between families mix and dope each other, which is left out. Against the centre of the top levels in cells of 256 atoms, in r²SCAN without spin–orbit coupling, an alloy's valence edge was mostly within 0.04 eV, but up to 0.12 too low in alloys of very unlike anions, whose highest, partly localised level lay up to 0.18 above it. The small cell also mixes the valleys, so the conduction edge can lie 0.3 eV above the cell's lowest level, and is then uncertain by about 0.1.", "definition": "A barrier is the step in energy that a carrier meets in passing from the first layer into the second, as the mean of the superlattice's two interfaces. For electrons it is the second layer's conduction edge less the first's, and for holes the first layer's valence edge less the second's.", "barriers_eV": {"HSE06": {"electrons": -0.306, "holes": -0.914}, "HSE06 with spin–orbit coupling": {"electrons": -0.306, "holes": -0.918}}, "alignment_as_calculated": "of type I, with both carriers in the second layer, though its smaller barrier is near enough to zero for the method's error to change the type", "first_layer": {"material": "ZnSe0.1875Te0.8125", "cell": "one special quasirandom structure of 32 atoms", "unstrained_a_by_Vegards_law_A": 6.004, "mean_strain_in_plane_percent": 1.75, "strain_along_growth_axis_percent": -1.12, "mean_tensile_stress_in_plane_GPa": 1.8, "mean_bond_lengths_A": {"Zn–Se": 2.509, "Zn–Te": 2.648}, "band_gap_eV": {"HSE06": 1.873, "HSE06 with spin–orbit coupling": 1.675}, "HSE06_valleys_above_conduction_edge_eV": {"Γ": [0.0], "L": [0.6, 0.6, 0.83, 0.83], "X": [1.15, 1.15, 1.04], "Δ": [1.1, 1.1, 1.09]}, "splitting_of_top_two_valence_bands_from_its_parents_under_this_strain_eV": 0.135, "small_cells_own_highest_level_above_the_valence_edge_eV": 0.01, "structure_before_relaxing": {"cell_A": [[8.639, 0.0, 0.0], [0.0, 12.218, 0.0], [0.0, 0.0, 8.403]], "symbols": ["Zn", "Se", "Zn", "Se", "Zn", "Te", "Zn", "Te", "Zn", "Se", "Zn", "Te", "Zn", "Te", "Zn", "Te", "Zn", "Te", "Zn", "Te", "Zn", "Te", "Zn", "Te", "Zn", "Te", "Zn", "Te", "Zn", "Te", "Zn", "Te"], "positions_A": [[0.0, 0.0, 1.05], [0.0, 1.527, 3.151], [2.16, 3.054, 3.151], [2.16, 4.582, 1.05], [0.0, 0.0, 5.252], [0.0, 1.527, 7.353], [2.16, 3.054, 7.353], [2.16, 4.582, 5.252], [0.0, 6.109, 1.05], [0.0, 7.636, 3.151], [2.16, 9.164, 3.151], [2.16, 10.691, 1.05], [0.0, 6.109, 5.252], [0.0, 7.636, 7.353], [2.16, 9.164, 7.353], [2.16, 10.691, 5.252], [4.32, 0.0, 1.05], [4.32, 1.527, 3.151], [6.48, 3.054, 3.151], [6.48, 4.582, 1.05], [4.32, 0.0, 5.252], [4.32, 1.527, 7.353], [6.48, 3.054, 7.353], [6.48, 4.582, 5.252], [4.32, 6.109, 1.05], [4.32, 7.636, 3.151], [6.48, 9.164, 3.151], [6.48, 10.691, 1.05], [4.32, 6.109, 5.252], [4.32, 7.636, 7.353], [6.48, 9.164, 7.353], [6.48, 10.691, 5.252]]}, "structure_after_relaxing": {"cell_A": [[8.639, 0.0, 0.0], [0.0, 12.218, 0.0], [0.0, 0.0, 8.395]], "symbols": ["Zn", "Se", "Zn", "Se", "Zn", "Te", "Zn", "Te", "Zn", "Se", "Zn", "Te", "Zn", "Te", "Zn", "Te", "Zn", "Te", "Zn", "Te", "Zn", "Te", "Zn", "Te", "Zn", "Te", "Zn", "Te", "Zn", "Te", "Zn", "Te"], "positions_A": [[0.012, 0.067, 1.142], [0.025, 1.564, 3.134], [2.068, 3.05, 3.071], [2.124, 4.597, 1.094], [0.017, 0.089, 5.157], [0.019, 1.569, 7.362], [2.143, 3.151, 7.452], [2.124, 4.594, 5.227], [0.086, 6.095, 1.129], [0.013, 7.615, 3.126], [2.057, 9.061, 3.141], [2.134, 10.701, 1.078], [0.004, 6.172, 5.154], [0.012, 7.628, 7.358], [2.15, 9.167, 7.339], [2.125, 10.703, 5.208], [4.326, -0.039, 1.068], [4.307, 1.577, 3.132], [6.587, 2.96, 3.137], [6.507, 4.599, 1.079], [4.299, -0.011, 5.224], [4.297, 1.564, 7.361], [6.487, 3.06, 7.347], [6.511, 4.593, 5.212], [4.223, 5.993, 1.076], [4.306, 7.631, 3.134], [6.581, 9.052, 3.138], [6.519, 10.704, 1.083], [4.312, 6.064, 5.23], [4.306, 7.617, 7.365], [6.488, 9.155, 7.355], [6.508, 10.71, 5.216]]}}, "second_layer": {"material": "In0.1875Ga0.8125Sb", "cell": "one special quasirandom structure of 32 atoms", "unstrained_a_by_Vegards_law_A": 6.187, "mean_strain_in_plane_percent": -1.26, "strain_along_growth_axis_percent": 0.85, "mean_tensile_stress_in_plane_GPa": -1.5, "mean_bond_lengths_A": {"Ga–Sb": 2.64, "In–Sb": 2.774}, "band_gap_eV": {"HSE06": 0.654, "HSE06 with spin–orbit coupling": 0.452}, "HSE06_valleys_above_conduction_edge_eV": {"Γ": [0.0], "L": [0.36, 0.36, 0.17, 0.17], "Δ": [0.71, 0.71, 0.54], "X": [0.78, 0.78, 0.59]}, "splitting_of_top_two_valence_bands_from_its_parents_under_this_strain_eV": 0.098, "small_cells_own_highest_level_above_the_valence_edge_eV": 0.004, "structure_before_relaxing": {"cell_A": [[8.639, 0.0, 0.0], [0.0, 12.218, 0.0], [0.0, 0.0, 8.817]], "symbols": ["In", "Sb", "Ga", "Sb", "Ga", "Sb", "Ga", "Sb", "In", "Sb", "Ga", "Sb", "Ga", "Sb", "Ga", "Sb", "Ga", "Sb", "Ga", "Sb", "Ga", "Sb", "Ga", "Sb", "In", "Sb", "Ga", "Sb", "Ga", "Sb", "Ga", "Sb"], "positions_A": [[0.0, 0.0, 1.102], [0.0, 1.527, 3.306], [2.16, 3.054, 3.306], [2.16, 4.582, 1.102], [0.0, 0.0, 5.51], [0.0, 1.527, 7.715], [2.16, 3.054, 7.715], [2.16, 4.582, 5.51], [0.0, 6.109, 1.102], [0.0, 7.636, 3.306], [2.16, 9.164, 3.306], [2.16, 10.691, 1.102], [0.0, 6.109, 5.51], [0.0, 7.636, 7.715], [2.16, 9.164, 7.715], [2.16, 10.691, 5.51], [4.32, 0.0, 1.102], [4.32, 1.527, 3.306], [6.48, 3.054, 3.306], [6.48, 4.582, 1.102], [4.32, 0.0, 5.51], [4.32, 1.527, 7.715], [6.48, 3.054, 7.715], [6.48, 4.582, 5.51], [4.32, 6.109, 1.102], [4.32, 7.636, 3.306], [6.48, 9.164, 3.306], [6.48, 10.691, 1.102], [4.32, 6.109, 5.51], [4.32, 7.636, 7.715], [6.48, 9.164, 7.715], [6.48, 10.691, 5.51]]}, "structure_after_relaxing": {"cell_A": [[8.639, 0.0, 0.0], [0.0, 12.218, 0.0], [0.0, 0.0, 8.824]], "symbols": ["In", "Sb", "Ga", "Sb", "Ga", "Sb", "Ga", "Sb", "In", "Sb", "Ga", "Sb", "Ga", "Sb", "Ga", "Sb", "Ga", "Sb", "Ga", "Sb", "Ga", "Sb", "Ga", "Sb", "In", "Sb", "Ga", "Sb", "Ga", "Sb", "Ga", "Sb"], "positions_A": [[0.0, 0.016, 1.103], [-0.0, 1.571, 3.412], [2.18, 3.038, 3.361], [2.159, 4.406, 1.103], [0.0, 0.013, 5.515], [0.0, 1.571, 7.618], [2.18, 3.037, 7.669], [2.174, 4.598, 5.515], [-0.0, 6.126, 1.103], [-0.0, 7.705, 3.397], [2.175, 9.199, 3.357], [2.242, 10.604, 1.103], [-0.0, 6.124, 5.515], [0.0, 7.706, 7.633], [2.175, 9.2, 7.673], [2.161, 10.731, 5.515], [4.32, -0.001, 1.103], [4.32, 1.489, 3.323], [6.459, 3.038, 3.36], [6.48, 4.406, 1.103], [4.32, 0.013, 5.515], [4.32, 1.489, 7.707], [6.459, 3.037, 7.669], [6.466, 4.598, 5.515], [4.32, 6.123, 1.103], [4.32, 7.681, 3.41], [6.464, 9.199, 3.357], [6.397, 10.604, 1.103], [4.32, 6.12, 5.515], [4.32, 7.681, 7.62], [6.464, 9.199, 7.673], [6.479, 10.731, 5.515]]}}, "superlattice_before_relaxing": {"cell_A": [[8.639, 0.0, 0.0], [0.0, 12.218, 0.0], [0.0, 0.0, 34.439]], "symbols": ["Zn", "Se", "Zn", "Se", "Zn", "Te", "Zn", "Te", "Zn", "Se", "Zn", "Te", "Zn", "Te", "Zn", "Te", "Zn", "Te", "Zn", "Te", "Zn", "Te", "Zn", "Te", "Zn", "Te", "Zn", "Te", "Zn", "Te", "Zn", "Te", "Zn", "Se", "Zn", "Se", "Zn", "Te", "Zn", "Te", "Zn", "Se", "Zn", "Te", "Zn", "Te", "Zn", "Te", "Zn", "Te", "Zn", "Te", "Zn", "Te", "Zn", "Te", "Zn", "Te", "Zn", "Te", "Zn", "Te", "Zn", "Te", "In", "Sb", "Ga", "Sb", "Ga", "Sb", "Ga", "Sb", "In", "Sb", "Ga", "Sb", "Ga", "Sb", "Ga", "Sb", "Ga", "Sb", "Ga", "Sb", "Ga", "Sb", "Ga", "Sb", "In", "Sb", "Ga", "Sb", "Ga", "Sb", "Ga", "Sb", "In", "Sb", "Ga", "Sb", "Ga", "Sb", "Ga", "Sb", "In", "Sb", "Ga", "Sb", "Ga", "Sb", "Ga", "Sb", "Ga", "Sb", "Ga", "Sb", "Ga", "Sb", "Ga", "Sb", "In", "Sb", "Ga", "Sb", "Ga", "Sb", "Ga", "Sb"], "positions_A": [[0.012, 0.067, 1.142], [0.025, 1.564, 3.134], [2.068, 3.05, 3.071], [2.124, 4.597, 1.094], [0.017, 0.089, 5.157], [0.019, 1.569, 7.362], [2.143, 3.151, 7.452], [2.124, 4.594, 5.227], [0.086, 6.095, 1.129], [0.013, 7.615, 3.126], [2.057, 9.061, 3.141], [2.134, 10.701, 1.078], [0.004, 6.172, 5.154], [0.012, 7.628, 7.358], [2.15, 9.167, 7.339], [2.125, 10.703, 5.208], [4.326, 12.179, 1.068], [4.307, 1.577, 3.132], [6.587, 2.96, 3.137], [6.507, 4.599, 1.079], [4.299, 12.207, 5.224], [4.297, 1.564, 7.361], [6.487, 3.06, 7.347], [6.511, 4.593, 5.212], [4.223, 5.993, 1.076], [4.306, 7.631, 3.134], [6.581, 9.052, 3.138], [6.519, 10.704, 1.083], [4.312, 6.064, 5.23], [4.306, 7.617, 7.365], [6.488, 9.155, 7.355], [6.508, 10.71, 5.216], [0.012, 0.067, 9.537], [0.025, 1.564, 11.529], [2.068, 3.05, 11.467], [2.124, 4.597, 9.49], [0.017, 0.089, 13.552], [0.019, 1.569, 15.758], [2.143, 3.151, 15.848], [2.124, 4.594, 13.623], [0.086, 6.095, 9.524], [0.013, 7.615, 11.521], [2.057, 9.061, 11.536], [2.134, 10.701, 9.474], [0.004, 6.172, 13.549], [0.012, 7.628, 15.754], [2.15, 9.167, 15.735], [2.125, 10.703, 13.603], [4.326, 12.179, 9.464], [4.307, 1.577, 11.527], [6.587, 2.96, 11.532], [6.507, 4.599, 9.475], [4.299, 12.207, 13.62], [4.297, 1.564, 15.756], [6.487, 3.06, 15.743], [6.511, 4.593, 13.607], [4.223, 5.993, 9.471], [4.306, 7.631, 11.529], [6.581, 9.052, 11.534], [6.519, 10.704, 9.479], [4.312, 6.064, 13.625], [4.306, 7.617, 15.76], [6.488, 9.155, 15.751], [6.508, 10.71, 13.611], [0.0, 0.016, 17.894], [8.639, 1.571, 20.203], [2.18, 3.038, 20.152], [2.159, 4.406, 17.894], [0.0, 0.013, 22.306], [0.0, 1.571, 24.409], [2.18, 3.037, 24.46], [2.174, 4.598, 22.306], [8.639, 6.126, 17.894], [8.639, 7.705, 20.188], [2.175, 9.199, 20.148], [2.242, 10.604, 17.894], [8.639, 6.124, 22.306], [0.0, 7.706, 24.424], [2.175, 9.2, 24.464], [2.161, 10.731, 22.306], [4.32, 12.217, 17.894], [4.32, 1.489, 20.114], [6.459, 3.038, 20.151], [6.48, 4.406, 17.894], [4.32, 0.013, 22.306], [4.32, 1.489, 24.498], [6.459, 3.037, 24.46], [6.466, 4.598, 22.306], [4.32, 6.123, 17.894], [4.32, 7.681, 20.201], [6.464, 9.199, 20.148], [6.397, 10.604, 17.894], [4.32, 6.12, 22.306], [4.32, 7.681, 24.411], [6.464, 9.199, 24.464], [6.479, 10.731, 22.306], [0.0, 0.016, 26.718], [8.639, 1.571, 29.027], [2.18, 3.038, 28.976], [2.159, 4.406, 26.718], [0.0, 0.013, 31.13], [0.0, 1.571, 33.233], [2.18, 3.037, 33.284], [2.174, 4.598, 31.13], [8.639, 6.126, 26.718], [8.639, 7.705, 29.012], [2.175, 9.199, 28.972], [2.242, 10.604, 26.718], [8.639, 6.124, 31.13], [0.0, 7.706, 33.248], [2.175, 9.2, 33.288], [2.161, 10.731, 31.13], [4.32, 12.217, 26.718], [4.32, 1.489, 28.938], [6.459, 3.038, 28.976], [6.48, 4.406, 26.718], [4.32, 0.013, 31.13], [4.32, 1.489, 33.322], [6.459, 3.037, 33.284], [6.466, 4.598, 31.13], [4.32, 6.123, 26.718], [4.32, 7.681, 29.026], [6.464, 9.199, 28.972], [6.397, 10.604, 26.718], [4.32, 6.12, 31.13], [4.32, 7.681, 33.235], [6.464, 9.199, 33.288], [6.479, 10.731, 31.13]]}, "superlattice_after_relaxing": {"cell_A": [[8.639, 0.0, 0.0], [0.0, 12.218, 0.0], [0.0, 0.0, 34.439]], "symbols": ["Zn", "Se", "Zn", "Se", "Zn", "Te", "Zn", "Te", "Zn", "Se", "Zn", "Te", "Zn", "Te", "Zn", "Te", "Zn", "Te", "Zn", "Te", "Zn", "Te", "Zn", "Te", "Zn", "Te", "Zn", "Te", "Zn", "Te", "Zn", "Te", "Zn", "Se", "Zn", "Se", "Zn", "Te", "Zn", "Te", "Zn", "Se", "Zn", "Te", "Zn", "Te", "Zn", "Te", "Zn", "Te", "Zn", "Te", "Zn", "Te", "Zn", "Te", "Zn", "Te", "Zn", "Te", "Zn", "Te", "Zn", "Te", "In", "Sb", "Ga", "Sb", "Ga", "Sb", "Ga", "Sb", "In", "Sb", "Ga", "Sb", "Ga", "Sb", "Ga", "Sb", "Ga", "Sb", "Ga", "Sb", "Ga", "Sb", "Ga", "Sb", "In", "Sb", "Ga", "Sb", "Ga", "Sb", "Ga", "Sb", "In", "Sb", "Ga", "Sb", "Ga", "Sb", "Ga", "Sb", "In", "Sb", "Ga", "Sb", "Ga", "Sb", "Ga", "Sb", "Ga", "Sb", "Ga", "Sb", "Ga", "Sb", "Ga", "Sb", "In", "Sb", "Ga", "Sb", "Ga", "Sb", "Ga", "Sb"], "positions_A": [[0.017, 0.073, 1.07], [0.027, 1.495, 3.116], [2.073, 2.973, 3.009], [2.117, 4.53, 1.031], [0.02, 0.02, 5.127], [0.023, 1.509, 7.313], [2.153, 3.084, 7.38], [2.137, 4.531, 5.158], [0.093, 6.082, 1.051], [0.016, 7.546, 3.099], [2.059, 8.99, 3.08], [2.136, 10.659, 1.015], [0.014, 6.108, 5.122], [0.018, 7.565, 7.32], [2.156, 9.107, 7.298], [2.13, 10.634, 5.152], [4.336, 12.169, 0.949], [4.31, 1.495, 3.083], [6.587, 2.884, 3.077], [6.5, 4.558, 1.026], [4.305, 12.139, 5.187], [4.304, 1.495, 7.325], [6.489, 2.998, 7.302], [6.519, 4.526, 5.153], [4.198, 5.97, 0.98], [4.308, 7.56, 3.088], [6.585, 8.977, 3.078], [6.528, 10.658, 1.029], [4.324, 6.006, 5.186], [4.31, 7.555, 7.319], [6.491, 9.09, 7.306], [6.512, 10.64, 5.157], [0.016, 0.004, 9.478], [0.024, 1.514, 11.45], [2.067, 2.995, 11.393], [2.129, 4.529, 9.415], [0.008, -0.002, 13.426], [-0.004, 1.507, 15.587], [2.165, 3.0, 15.743], [2.121, 4.517, 13.561], [0.089, 6.02, 9.475], [0.015, 7.533, 11.47], [2.055, 8.988, 11.502], [2.141, 10.638, 9.437], [-0.004, 6.101, 13.505], [-0.006, 7.683, 15.629], [2.167, 9.191, 15.773], [2.118, 10.634, 13.561], [4.336, 12.124, 9.443], [4.306, 1.52, 11.513], [6.585, 2.909, 11.506], [6.506, 4.532, 9.433], [4.305, 12.097, 13.572], [4.316, 1.422, 15.739], [6.467, 2.994, 15.764], [6.506, 4.519, 13.602], [4.224, 5.928, 9.418], [4.304, 7.555, 11.476], [6.583, 8.968, 11.479], [6.524, 10.638, 9.431], [4.309, 5.976, 13.564], [4.319, 7.646, 15.61], [6.467, 9.204, 15.76], [6.514, 10.64, 13.535], [-0.003, 0.007, 18.001], [8.637, 1.667, 20.24], [2.178, 3.141, 20.201], [2.162, 4.427, 17.907], [-0.001, 0.095, 22.344], [-0.002, 1.647, 24.459], [2.175, 3.12, 24.521], [2.17, 4.677, 22.366], [8.634, 6.118, 18.0], [8.635, 7.792, 20.228], [2.17, 9.291, 20.21], [2.248, 10.626, 17.938], [8.637, 6.201, 22.342], [-0.002, 7.772, 24.469], [2.172, 9.265, 24.513], [2.156, 10.807, 22.368], [4.316, 12.223, 18.044], [4.317, 1.588, 20.181], [6.457, 3.141, 20.209], [6.47, 4.424, 17.92], [4.316, 0.088, 22.355], [4.316, 1.571, 24.541], [6.458, 3.114, 24.509], [6.465, 4.678, 22.365], [4.318, 6.134, 18.005], [4.317, 7.773, 20.252], [6.463, 9.294, 20.21], [6.385, 10.628, 17.934], [4.317, 6.197, 22.348], [4.316, 7.747, 24.463], [6.462, 9.265, 24.519], [6.478, 10.809, 22.371], [-0.001, 0.093, 26.777], [8.634, 1.619, 29.112], [2.179, 3.084, 29.041], [2.153, 4.473, 26.79], [0.004, 0.093, 31.256], [0.012, 1.603, 33.413], [2.153, 3.14, 33.332], [2.172, 4.681, 31.169], [8.638, 6.202, 26.774], [8.636, 7.793, 29.065], [2.177, 9.277, 29.0], [2.239, 10.678, 26.753], [8.64, 6.197, 31.17], [0.02, 7.624, 33.384], [2.152, 9.157, 33.223], [2.164, 10.798, 31.161], [4.318, 12.284, 26.745], [4.322, 1.539, 28.965], [6.457, 3.093, 29.001], [6.482, 4.478, 26.761], [4.315, 0.109, 31.183], [4.311, 1.596, 33.36], [6.489, 3.082, 33.229], [6.467, 4.679, 31.124], [4.316, 6.19, 26.777], [4.321, 7.759, 29.08], [6.461, 9.289, 29.024], [6.397, 10.677, 26.764], [4.32, 6.215, 31.199], [4.298, 7.631, 33.4], [6.486, 9.12, 33.266], [6.474, 10.79, 31.206]]}, "run_times": ["r²SCAN+rVV10 relaxation of a strained layer in VASP, 2 runs (32 atoms): 1,832 to 3,078 s each on 16 vCPUs (AMD EPYC, Intel Xeon).", "r²SCAN and HSE06 levels of a strained layer in VASP, 2 runs (32 atoms): 2,822 to 3,088 s each on 16 vCPUs (AMD EPYC).", "r²SCAN levels of a strained layer, without and with spin–orbit coupling, in VASP, 2 runs (32 atoms): 744 to 2,805 s each on 16 vCPUs (AMD EPYC).", "r²SCAN relaxation of the superlattice in VASP (128 atoms): 4,113 s on 60 vCPUs (AMD EPYC)."]}